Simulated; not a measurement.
{"formula": "La4InSn3", "space_group": "Pmm2", "property": "relaxed structure and formation energy", "method": {"name": "r²SCAN", "program": "dft", "known_error": "On alloys and other crystals with few anions or none in our tests, it missed measured formation enthalpies by 0.05 eV per atom and volumes by 1.5% on average. Its competing phases and elements may have used any of our builds. Put on one zero, their energies agreed within 0.13 meV per atom in nine of ten, but about one magnetic run in fifty ended in another state."}, "notes": ["A learned potential took the relaxation's first steps, and DFT finished it. No distortion of lower symmetry was looked for, except any that an order of spins or orbitals brings, so the crystal may be unstable against one.", "The values with spin–orbit coupling rest on a further run, with no atom moved and the spins started along c. All the others leave it out.", "The hull is built from a list of measured and predicted phases of these elements, in the same method. Most of those were relaxed by a learned potential and then loosely by DFT, which in a few left the potential's cell as it was.", "The states at the Fermi level are averaged over about 0.1 eV.", "A label such as La1 counts that element's sites, in the structure's order.", "The formation energy is relative to double hcp La, tetragonal In and grey Sn.", "Our list of phases has no other structure of this formula, so none was compared.", "r²SCAN puts grey tin, the reference for Sn, about 0.1 eV per atom too far below white tin, the metal (against the real difference in Mehl et al., arXiv:2010.07168). So a metal's formation energy can be about 0.1 eV too high for each Sn atom, as our fit to measured intermetallics also finds, with a wide scatter. That changes its energy above the hull only where elemental Sn is a competing phase."], "caution": "Some of these results are doubtful; see the notes after them.", "values": {"formation_energy_eV_per_atom": -0.867, "energy_above_hull_meV_per_atom": 16, "cohesive_energy_eV_per_atom": 4.35, "band_gap_eV": 0.0, "states_at_fermi_level_per_eV_per_atom": 0.61, "unenhanced_sommerfeld_coefficient_mJ_per_K2_per_mol_of_atoms": 1.45, "density_g_per_cm3": 6.56, "volume_Å3_per_atom": 32.48, "magnetic_order": "antiferromagnetic", "kind_of_order_is_decided_in_this_method": false, "net_moment_μB_per_formula_unit": 0.0, "formation_energy_with_spin_orbit_eV_per_atom": -0.871, "band_gap_with_spin_orbit_eV": 0.0, "states_at_fermi_level_with_spin_orbit_per_eV_per_atom": 0.62, "dimensions_of_bonding": 3, "is_polar": true, "nearest_neighbours_Å": {"In–Sn": 2.95, "Sn–Sn": 3.03, "La–Sn": 3.33}, "neighbours": {"La1": "6 Sn (4 at 3.35 and 2 at 3.61 Å), 1 In at 3.40 Å and 2 La at 4.03 Å", "La2": "5 Sn (1 at 3.33 and 4 at 3.36 Å), 2 In at 3.57 Å and 6 La (2 at 4.04 and 4 at 4.24 Å)", "La3": "7 Sn (4 at 3.35, 1 at 3.40 and 2 at 3.60 Å) and 6 La (2 at 4.03 and 4 at 4.24 Å)", "La4": "3 Sn (1 at 3.35 and 2 at 3.56 Å), 4 In at 3.36 Å and 2 La at 4.04 Å", "In": "2 Sn at 2.95 Å (99° apart) and 7 La (4 at 3.36, 1 at 3.40 and 2 at 3.57 Å)", "Sn1 and Sn3": "2 Sn at 3.03 Å and 7 La at 3.33 to 3.61 Å", "Sn2": "2 In at 2.95 Å (99° apart) and 7 La (4 at 3.36, 1 at 3.40 and 2 at 3.56 Å)"}, "lowest_mixture_of_other_formulas": [{"formula": "La4Sn3", "space_group": "I-43d", "share_of_atoms": 0.636, "formation_energy_eV_per_atom": -0.931, "structure_is_by_analogy": true}, {"formula": "La6In5Sn5", "space_group": "Amm2", "share_of_atoms": 0.327, "formation_energy_eV_per_atom": -0.812, "structure_is_from": "our own calculations"}, {"formula": "La3In5", "space_group": "Cmcm", "share_of_atoms": 0.036, "formation_energy_eV_per_atom": -0.686, "structure_is_by_analogy": true}], "energy_above_that_mixture_meV_per_atom": 16}, "structure": {"cell": {"a": 4.488, "b": 4.795, "c": 12.076}, "sites": [["La", "1a", 0, 0, 0], ["La", "1b", 0, 0.5, 0.4996], ["La", "1c", 0.5, 0, 0.2773], ["La", "1d", 0.5, 0.5, 0.7774], ["In", "1a", 0, 0, 0.7181], ["Sn", "1b", 0, 0.5, 0.2236], ["Sn", "1c", 0.5, 0, 0.5591], ["Sn", "1d", 0.5, 0.5, 0.0549]], "relaxed_in": "r²SCAN", "before_relaxation": {"source": "a calculated one from the Alexandria database", "space_group": "Pmm2", "cell": {"a": 4.47, "b": 4.827, "c": 12.026}, "sites": [["La", "1a", 0, 0, 0], ["La", "1b", 0, 0.5, 0.499], ["La", "1c", 0.5, 0, 0.2725], ["La", "1d", 0.5, 0.5, 0.7741], ["In", "1a", 0, 0, 0.7186], ["Sn", "1b", 0, 0.5, 0.2236], ["Sn", "1c", 0.5, 0, 0.5534], ["Sn", "1d", 0.5, 0.5, 0.0511]]}}, "notes_on_the_results": {"notes": ["The relaxed crystal is itself among the listed phases, one from Alexandria.", "The magnetic order is undecided, since the lowest states are too close to rank with confidence. DFT often gives a metal weak moments that the real one lacks, so this one's may not be real."]}, "run_times": {"relaxation_and_ground_state": ["The learned potential PET-MAD, first guess at the structure, which DFT may not use (8 atoms): 10 s on 4 vCPUs (AMD EPYC).", "r²SCAN single point, 5 runs (8 atoms): from 24 s (160 k-points, light settings) to 72 s (160 k-points, spin-polarised, light settings) on 4 vCPUs (AMD EPYC), summing to 4.3 min.", "r²SCAN single point, 10 runs (spin-polarised): from 25 s (16 atoms, 80 k-points, light settings) to 84 s (16 atoms, 160 k-points) on 16 vCPUs (AMD EPYC), summing to 7.2 min.", "r²SCAN relaxation, 2 runs (spin-polarised): 47 s (8 atoms, 168 k-points, 6 steps) and 61 s (16 atoms, 72 k-points, 4 steps) on 16 vCPUs (AMD EPYC).", "r²SCAN single point with band energies (16 atoms, 160 k-points, bands at 111 k-points, spin-polarised): 2.1 min on 16 vCPUs (AMD EPYC).", "r²SCAN single point with density of states (16 atoms, 42 k-points, 336-point k-mesh for the density of states, spin-polarised): 70 s on 16 vCPUs (AMD EPYC).", "r²SCAN+SOC single point with density of states (16 atoms, 42 k-points, 336-point k-mesh for the density of states): 3.0 min on 16 vCPUs (AMD EPYC).", "Together these used 4.4 vCPU-hours."]}}